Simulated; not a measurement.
{"material": "HfO2 with In on 6.25% of the cation sites and compensating vacancies on 1.56% of the O sites, as a (001) film at +2% biaxial strain", "series": ["HfO2 with 2 X on cation sites and 1 anion vacancy, in a cell of 32 formula units, as a (001) film at +2% strain: the element X changes", "Fluorite oxides with 2 In on cation sites and 1 anion vacancy, in a cell of 32 formula units, as a (001) film at +2% strain: the host changes", "HfO2 with 2 In on cation sites and 1 anion vacancy, in a cell of 32 formula units, as a (001) film: the strain changes"], "method": "Plane-wave PAW DFT in our DFT code, with static nuclei, in a neutral periodic cell of 32 formula units, Hf30In2O63. Structures were searched with the learned potential PET-MAD, which also proposed the steps, and relaxed on r²SCAN+rVV10's forces at the k-point (¼, ¼, ¼). Values in r²SCAN, PBEsol and LDA are each relaxed again in that functional, on its own lattice, and HSE06's are single points on the r²SCAN+rVV10 structures. Energies, gaps and charges are taken on four k-points that include Γ, after a search for lower electronic states, which also tries spin in the main method, and in the others if the gap is narrow. A gap is between the last filled and the first empty level there, a defect's included. The smooth cutoff is centred at 570 eV, or 510 eV in HSE06. The film is a bulk cell with no surfaces, whose plane is held at this strain from the same composition's stress-free polar phase (positive is tensile). It can stretch and shear out of that plane. The polar phase's long axis is a, its polar and spacer layers alternate along b, and its polar axis is c. Space groups are those of the pure oxides. The starting state was tested for a plateau by relaxing its atoms further, towards 0.001 eV/Å, and then its cell if they moved, and any fall of over 0.5 meV per formula unit was kept. The reversed states and any minimum on a route weren't tested so. The cations are in one fixed quasi-random arrangement. Coordinations are Hoppe's effective ones, with their weighted bond lengths. The dopants' and vacancies' sites aren't searched again in the reversed state, so it can differ in energy. Uniform reversal is a climbing elastic band on which the rows of anions along c are held in step, as is the ions' net shift along a and b. The atoms are otherwise free. A barrier is its top over the starting state. That top wasn't tested for a second unstable direction, so a lower way may lie beside it. The polarisation is half the charge that a reversal moves along c, by Berry phases. Those phases, and the images' and the reversed state's energies, are at (¼, ¼, ¼). The steepest slope is the field along c at which the band's own path would run downhill throughout. Nothing is relaxed in a field, so it only estimates the intrinsic coercive field. Real films switch by nuclei and moving walls, at lower fields. The free path holds no atoms, and its barrier depends on the cell's size. It was searched with PET-MAD, on which its way between the saddles rests. The other methods have only the saddle that is highest in the main one.", "known_errors": ["The checks against measurements give mean differences, for r²SCAN+rVV10 unless another method is named. Our marks were set beforehand. A value's is in brackets, and changes between compositions or stresses have to be within 50% of their size, with 80% going the right way.", "The polarisation by the tetragonal route, against spontaneous ones inferred from Y-doped HfO2 films: 12% off on 3 values (mark 20%). This met our marks.", "That polarisation, against √3 times the remanent one of (111) HfO2 films with Ce, Y or Zr: 2.1 times as large on 5 values (mark 20%); the changes are 46% off; 2 of 2 go the right way. This missed our marks. A remanent value counts only the part of a film that is polar and switches.", "The steepest slope of a uniform reversal's energy against its polarisation, on the route where it's least, against the coercive fields along c of (111) HfO2 films with Ce, Y or Zr: 7.7 times as large on 5 values (mark 50%). This missed our marks. Films switch by nuclei and moving walls.", "Barriers have no measured values. Other dopants weren't checked, nor the effects of vacancies or strain.", "VASP's r²SCAN+rVV10 differs by 4% on 22 barriers (of 74 meV per formula unit on average).", "In undoped crystals, on 24 barriers (of 106 meV per formula unit on average), the differences from the RPA are 5% for r²SCAN+rVV10, 7% for r²SCAN, 5% for PBEsol, 9% for LDA and 12% for HSE06.", "The free path is searched twice, the second time harder, and the lower sound one is kept. ", "Our DFT code warns that the Berry phases' mesh is coarse, but 2×2×4 k-points changed 15 polarisations by 0.3% at most.", "Another quasi-random arrangement of the dopants changed 48 uniform barriers by 11% on average, and 37 meV per formula unit at most."], "doubts": ["Some of these results are doubtful; see the notes after them."], "starting_state": {"r²SCAN+rVV10": {"a_b_c_A": [5.337, 5.129, 5.004], "angles_deg": [90.2, 89.9, 90.0], "volume_per_cation_site_A3": 34.24, "by_element": {"In": {"coordination": 6.1, "bond_A": 2.2, "bader_charge_e": 1.99}, "Hf": {"coordination": 6.6, "bond_A": 2.141, "bader_charge_e": 2.73}, "O": {"coordination": 3.4, "bond_A": 2.144, "bader_charge_e": -1.36}}, "mean_anion_shifts_from_fluorite_A": {"tetragonal_along_a": 0.361, "polar_along_c": 0.249, "antipolar_along_c": 0.258}, "mean_stress_in_the_plane_GPa": 8.5}, "gap_eV": {"r²SCAN+rVV10": 3.9, "HSE06": 5.03}}, "uniform_reversal": {"by the tetragonal structure": {"motion": "The threefold oxygens go back through their fluorite sites, and the same layers end polar.", "barrier_meV_per_formula_unit": {"r²SCAN+rVV10": 57.2, "r²SCAN": 49.1, "PBEsol": 54.0, "HSE06": 51.5}, "polarisation_uC_per_cm2": {"r²SCAN+rVV10": 43.3, "r²SCAN": 40.8, "PBEsol": 43.8, "LDA": 47.2}, "reversed_state's_energy_meV_per_formula_unit": {"r²SCAN+rVV10": 0.3, "r²SCAN": 0.5, "PBEsol": 0.9, "LDA": 0.9}, "no_field": "In r²SCAN+rVV10, r²SCAN, PBEsol and LDA the band takes another way, or is too irregular for one.", "r²SCAN+rVV10": {"tetragonal_minimum": "none, so the band may pass by other structures", "note": "A structure on the way lies below both polar states, so they're only metastable against it.", "anions'_mean_travel_against_the_cations_A": 0.503, "effective_charge_of_an_anion_over_that_travel_e": -1.87, "images": {"charge_switched_uC_per_cm2": [0.0, 6.2, 12.2, 18.1, 23.2, 26.8, 34.9, 35.0, 32.3, 32.4, 30.6, 30.9, 33.3, 36.4, 38.9, 40.5, 40.7, 42.1, 45.6, 50.9, 56.8, 62.7, 69.1, 73.2, 77.6, 82.1, 86.5], "energy_meV_per_formula_unit": [0.0, 8.8, 28.0, 46.9, 55.8, 57.3, 52.1, 54.8, 56.6, 56.5, 52.8, 35.8, 10.5, -16.2, -43.1, -65.2, -76.2, -66.9, -42.5, -17.8, -1.7, 5.8, 7.6, 14.4, 15.5, 7.6, 0.3], "largest_force_left_eV_per_A": 0.06}}, "top": {"r²SCAN+rVV10": {"a_b_c_A": [5.337, 5.129, 5.026], "angles_deg": [89.7, 90.6, 90.0], "volume_per_cation_site_A3": 34.39, "by_element": {"In": {"coordination": 5.7, "bond_A": 2.188, "bader_charge_e": 1.99}, "Hf": {"coordination": 5.9, "bond_A": 2.11, "bader_charge_e": 2.73}, "O": {"coordination": 3.0, "bond_A": 2.116, "bader_charge_e": -1.36}}, "mean_anion_shifts_from_fluorite_A": {"tetragonal_along_a": 0.347, "polar_along_c": 0.087, "antipolar_along_c": 0.072}, "mean_stress_in_the_plane_GPa": 5.1}, "gap_eV": {"r²SCAN+rVV10": 4.15, "HSE06": 5.25}}}, "with the layers changing roles": {"motion": "The spacer layers turn polar as the polar ones turn into spacers. Halfway is the Pbcn structure, or the tetragonal one where the antipolar shift vanishes.", "barrier_meV_per_formula_unit": {"r²SCAN+rVV10": 24.0, "r²SCAN": 13.9, "PBEsol": 21.2, "LDA": 32.8, "HSE06": 14.4}, "HSE06_along_the_band": {"about": "The r²SCAN+rVV10 top is image 19, where the start is 0. HSE06 was run on each inner image whose r²SCAN+rVV10 energy over the start is positive and exceeds 80% of HSE06's at that top, and its highest counts as its top. Its own path wasn't relaxed.", "energy_by_image_meV_per_formula_unit": {"2": 9.9, "3": 12.9, "4": 10.7, "5": 2.9, "18": 3.5, "19": 13.8, "20": 14.4, "21": 10.1}}, "polarisation_uC_per_cm2": {"r²SCAN+rVV10": 43.8, "r²SCAN": 41.2, "PBEsol": 44.3, "LDA": 47.8}, "steepest_slope_as_a_field_there_and_back_MV_per_cm": {"r²SCAN+rVV10": [29.5, 37.1], "r²SCAN": [29.9, 38.1], "PBEsol": [31.4, 37.6], "LDA": [35.8, 39.0]}, "reversed_state's_energy_meV_per_formula_unit": {"r²SCAN+rVV10": 2.3, "r²SCAN": 2.2, "PBEsol": 3.6, "LDA": 4.4}, "antipolar_shift_near_halfway_A": {"r²SCAN+rVV10": 0.26, "r²SCAN": 0.26, "PBEsol": 0.26, "LDA": 0.25}, "r²SCAN+rVV10": {"note": "A structure on the way lies below both polar states, so they're only metastable against it.", "anions'_mean_travel_against_the_cations_A": 0.512, "effective_charge_of_an_anion_over_that_travel_e": -1.86, "images": {"charge_switched_uC_per_cm2": [0.0, 3.8, 8.6, 15.4, 18.5, 23.7, 28.8, 33.4, 38.0, 41.3, 43.7, 45.3, 45.9, 46.6, 48.6, 52.0, 56.1, 60.7, 65.7, 73.3, 75.5, 79.9, 84.5, 87.7], "energy_meV_per_formula_unit": [0.0, 5.5, 15.9, 23.0, 22.1, 15.7, 4.9, -7.1, -19.7, -33.8, -49.4, -62.9, -69.3, -64.5, -52.1, -32.4, -11.8, 5.0, 17.2, 24.0, 23.2, 15.7, 6.1, 2.3], "largest_force_left_eV_per_A": 0.08}}, "top": {"r²SCAN+rVV10": {"a_b_c_A": [5.337, 5.129, 5.053], "angles_deg": [90.0, 93.5, 90.0], "volume_per_cation_site_A3": 34.51, "by_element": {"In": {"coordination": 5.7, "bond_A": 2.161, "bader_charge_e": 2.01}, "Hf": {"coordination": 6.2, "bond_A": 2.117, "bader_charge_e": 2.73}, "O": {"coordination": 3.2, "bond_A": 2.121, "bader_charge_e": -1.36}}, "mean_anion_shifts_from_fluorite_A": {"tetragonal_along_a": 0.392, "polar_along_c": -0.179, "antipolar_along_c": 0.254}, "mean_stress_in_the_plane_GPa": 4.1}, "gap_eV": {"r²SCAN+rVV10": 3.73, "HSE06": 4.82}}}, "across the cation planes": {"motion": "The threefold oxygens go on through a plane of cations, by the Pbcm structure. That moves charge the opposite way to the other two routes.", "barrier_meV_per_formula_unit": {"r²SCAN+rVV10": 182.2, "r²SCAN": 198.1, "PBEsol": 180.4, "LDA": 172.5, "HSE06": 214.1}, "polarisation_uC_per_cm2": {"r²SCAN+rVV10": 70.4, "r²SCAN": 72.2, "PBEsol": 69.9, "LDA": 68.5}, "steepest_slope_as_a_field_there_and_back_MV_per_cm": {"r²SCAN+rVV10": [19.3, 17.0], "r²SCAN": [20.5, 18.1], "PBEsol": [19.4, 17.0], "LDA": [19.3, 16.8]}, "reversed_state's_energy_meV_per_formula_unit": {"r²SCAN+rVV10": 12.6, "r²SCAN": 12.4, "PBEsol": 12.2, "LDA": 13.0}, "r²SCAN+rVV10": {"anions'_mean_travel_against_the_cations_A": 0.73, "effective_charge_of_an_anion_over_that_travel_e": -2.09, "images": {"charge_switched_uC_per_cm2": [0.0, 7.3, 17.7, 31.9, 49.9, 69.9, 89.8, 108.1, 122.7, 133.3, 140.8], "energy_meV_per_formula_unit": [0.0, 9.2, 45.2, 102.2, 157.9, 182.3, 159.1, 106.1, 53.1, 21.1, 12.6], "largest_force_left_eV_per_A": 0.03}}, "top": {"r²SCAN+rVV10": {"a_b_c_A": [5.337, 5.129, 4.865], "angles_deg": [89.5, 89.8, 90.0], "volume_per_cation_site_A3": 33.28, "by_element": {"In": {"coordination": 6.0, "bond_A": 2.191, "bader_charge_e": 2.0}, "Hf": {"coordination": 6.3, "bond_A": 2.138, "bader_charge_e": 2.72}, "O": {"coordination": 3.2, "bond_A": 2.131, "bader_charge_e": -1.36}}, "mean_anion_shifts_from_fluorite_A": {"tetragonal_along_a": 0.349, "polar_along_c": 0.593, "antipolar_along_c": 0.593}, "mean_stress_in_the_plane_GPa": 9.0}, "gap_eV": {"r²SCAN+rVV10": 3.68, "HSE06": 4.79}}}}, "easiest_uniform_route": {"r²SCAN+rVV10": "with the layers changing roles", "r²SCAN": "with the layers changing roles", "PBEsol": "with the layers changing roles", "HSE06": "with the layers changing roles"}, "lowest_free_path_found": {"search": "PET-MAD relaxed 14 paths, towards 3 reversed states. The one that was kept, by its r²SCAN+rVV10 top, began as the route with the layers changing roles, taken as a moving front. It has 2 high summits in PET-MAD, of which r²SCAN+rVV10 refined 1.", "barrier_meV_per_formula_unit": {"r²SCAN+rVV10": 22.7, "HSE06": 12.2}, "note": "Its rows of oxygen are in step at its top, as at a saddle of uniform reversal, though a single atom can lead the motion there.", "PET-MAD": {"deepest_well_on_the_way_under_both_polar_states_meV_per_formula_unit": 86}, "r²SCAN+rVV10": {"barrier_eV_per_cell": 0.73, "rows_of_oxygen_at_the_top": {"under a fifth of the way": 0, "on their way": 4, "over four fifths of the way": 12}}, "top": {"r²SCAN+rVV10": {"a_b_c_A": [5.337, 5.129, 5.054], "angles_deg": [90.0, 93.5, 90.0], "volume_per_cation_site_A3": 34.52, "by_element": {"In": {"coordination": 5.6, "bond_A": 2.156, "bader_charge_e": 2.0}, "Hf": {"coordination": 6.2, "bond_A": 2.117, "bader_charge_e": 2.73}, "O": {"coordination": 3.2, "bond_A": 2.121, "bader_charge_e": -1.36}}, "mean_anion_shifts_from_fluorite_A": {"tetragonal_along_a": 0.394, "polar_along_c": -0.182, "antipolar_along_c": 0.258}, "mean_stress_in_the_plane_GPa": 4.1}, "gap_eV": {"r²SCAN+rVV10": 3.75, "HSE06": 4.85}}}, "changes": {"from": "HfO2 with In on 6.25% of the cation sites and compensating vacancies on 1.56% of the O sites, as a (001) film at 0% biaxial strain", "the barrier to uniform reversal by the tetragonal structure, in meV per formula unit": {"r²SCAN+rVV10": -11.2, "PBEsol": -10.4, "HSE06": -13.8, "methods_agree_on_the_sign": "yes among these, but there is no value in r²SCAN and LDA", "note": "The other case's record lists a doubt on this."}, "the barrier to uniform reversal with the layers changing roles, in meV per formula unit": "Not compared, as the two cases' bands pass by different structures halfway.", "the barrier to uniform reversal across the cation planes, in meV per formula unit": {"r²SCAN+rVV10": 1.1, "r²SCAN": 7.0, "PBEsol": 1.6, "LDA": -5.2, "HSE06": 8.5, "methods_agree_on_the_sign": "no"}, "the barrier on the lowest free path found, in meV per formula unit": {"r²SCAN+rVV10": -17.1, "HSE06": -28.4, "methods_agree_on_the_sign": "yes among these, but there is no value in r²SCAN, PBEsol and LDA", "note": "The other case's record lists a doubt on this. The two paths lead to different reversed states, by different routes, which the methods can rank differently. The two paths differ in kind, as only one has its rows in step at its top."}, "the polarisation that reverses by the tetragonal structure, in μC/cm²": {"r²SCAN+rVV10": -6.8, "r²SCAN": -7.7, "PBEsol": -6.7, "LDA": -5.5, "methods_agree_on_the_sign": "yes"}, "the polarisation that reverses across the cation planes, in μC/cm²": {"r²SCAN+rVV10": 2.1, "r²SCAN": 2.9, "PBEsol": 2.0, "LDA": 0.7, "methods_agree_on_the_sign": "yes"}}, "r²SCAN+rVV10_structure_at_the_top_with_the_layers_changing_roles": {"cell_A": [[10.673, 0.0, 0.0], [0.0, 10.258, 0.0], [-0.621, -0.007, 10.087]], "fractional_positions": {"In": "0.0140 0.0139 0.0083; 0.2246 0.4887 0.2799", "Hf": "0.0166 0.0040 0.5232; 0.9761 0.2639 0.2820; 0.9907 0.2645 0.7833; 0.0192 0.5086 0.0202; 0.0173 0.4930 0.5332; 0.9641 0.7480 0.2986; 0.9891 0.7621 0.7790; 0.2361 0.9983 0.2913; 0.2400 0.9871 0.7780; 0.2656 0.2375 0.0218; 0.2681 0.2581 0.5305; 0.2408 0.4852 0.7844; 0.2732 0.7404 0.0150; 0.2635 0.7458 0.5215; 0.5203 0.0058 0.0188; 0.5170 0.0018 0.5256; 0.4771 0.2632 0.2820; 0.4913 0.2631 0.7827; 0.5205 0.5077 0.0172; 0.5170 0.4967 0.5283; 0.4747 0.7590 0.2837; 0.4890 0.7615 0.7764; 0.7274 0.9893 0.2846; 0.7397 0.9881 0.7815; 0.7698 0.2424 0.0209; 0.7676 0.2532 0.5291; 0.7239 0.4858 0.2825; 0.7410 0.4876 0.7831; 0.7725 0.7494 0.0232; 0.7608 0.7543 0.5332", "O": "0.1798 0.0866 0.1151; 0.0709 0.0949 0.3551; 0.1898 0.0925 0.6028; 0.0976 0.1115 0.8515; 0.0749 0.3790 0.1603; 0.1309 0.3517 0.4134; 0.1147 0.3607 0.6628; 0.1432 0.3638 0.9134; 0.1808 0.6037 0.1037; 0.0686 0.5991 0.3732; 0.1868 0.5940 0.6140; 0.0891 0.6029 0.8551; 0.1310 0.8561 0.3902; 0.1043 0.8681 0.6575; 0.1410 0.8613 0.9155; 0.4286 0.1424 0.1152; 0.3261 0.1521 0.3684; 0.4378 0.1544 0.6147; 0.3431 0.1428 0.8608; 0.3294 0.3591 0.1650; 0.3918 0.3851 0.4150; 0.3630 0.3885 0.6620; 0.3930 0.3846 0.9123; 0.4358 0.6528 0.1095; 0.3244 0.6524 0.3624; 0.4356 0.6555 0.6063; 0.3445 0.6415 0.8567; 0.3135 0.8636 0.1665; 0.3863 0.8942 0.4076; 0.3540 0.8803 0.6563; 0.3940 0.8866 0.9066; 0.6816 0.0988 0.1130; 0.5727 0.0990 0.3616; 0.6878 0.0949 0.6097; 0.5933 0.1069 0.8623; 0.5788 0.3825 0.1635; 0.6368 0.3570 0.4087; 0.6129 0.3625 0.6596; 0.6433 0.3646 0.9103; 0.6860 0.6008 0.1103; 0.5710 0.5986 0.3631; 0.6858 0.5953 0.6137; 0.5901 0.6041 0.8563; 0.5809 0.8791 0.1635; 0.6347 0.8582 0.4088; 0.6073 0.8660 0.6580; 0.6438 0.8623 0.9095; 0.9293 0.1569 0.1116; 0.8226 0.1498 0.3657; 0.9383 0.1569 0.6101; 0.8407 0.1471 0.8568; 0.8269 0.3701 0.1653; 0.8834 0.3942 0.4100; 0.8632 0.3884 0.6599; 0.8924 0.3881 0.9110; 0.9388 0.6587 0.1162; 0.8161 0.6521 0.3633; 0.9343 0.6552 0.6085; 0.8416 0.6452 0.8653; 0.8450 0.8758 0.1668; 0.8820 0.8907 0.4154; 0.8541 0.8824 0.6625; 0.8905 0.8866 0.9080"}}, "notes_on_the_results": {"doubts": ["In r²SCAN+rVV10 the band by the tetragonal structure passes through a structure 76 meV per formula unit below both polar states. The barrier that is given counts from the start, and the climb out of that structure is larger.", "In LDA the band by the tetragonal structure doubles back, so its top (61.7 meV per formula unit) isn't counted as this route's barrier.", "In r²SCAN+rVV10 the band with the layers changing roles passes through a structure 69 meV per formula unit below both polar states. The barrier that is given counts from the start, and the climb out of that structure is larger.", "In r²SCAN, PBEsol and LDA no saddle was found near the free path's top, so it has no value there.", "In PET-MAD the free path passes through a structure 86 meV per formula unit below both polar states. The barrier that is given counts from the start, and the climb out of that structure is larger.", "On the free path HSE06 has only a point at the r²SCAN+rVV10 top, and is much lower there. Its own top may lie elsewhere on that path and be higher."]}, "run_times": ["tighter r²SCAN+rVV10 relaxations of the phases in our DFT code, 5 runs (95 atoms): 72 to 136 s each on 8 vCPUs (AMD EPYC 9755, Intel Xeon).", "one route's r²SCAN+rVV10 relaxations and elastic bands in our DFT code, with starts and steps from PET-MAD, 3 runs (95 atoms): 736 to 4,158 s each on 8 vCPUs (AMD EPYC 9755).", "a search for paths with PET-MAD, and its r²SCAN+rVV10 saddles in our DFT code, 2 runs (95 atoms): 1,016 to 1,963 s each on 16 vCPUs (AMD EPYC 9755).", "r²SCAN+rVV10 single points in our DFT code, with a search for lower electronic states and Bader charges (95 atoms): 2,321 s on 8 vCPUs (AMD EPYC 9755).", "the phases, bands and saddle relaxed again in r²SCAN, in our DFT code, with steps from PET-MAD (95 atoms): 3,582 s on 8 vCPUs (AMD EPYC 9755).", "tighter r²SCAN relaxations of the phases in our DFT code (95 atoms): 237 s on 8 vCPUs (AMD EPYC 9755).", "r²SCAN single points in our DFT code, with a search for lower electronic states (95 atoms): 771 s on 8 vCPUs (AMD EPYC 9755).", "the phases, bands and saddle relaxed again in PBEsol, in our DFT code, with steps from PET-MAD (95 atoms): 2,647 s on 8 vCPUs (AMD EPYC 9755).", "tighter PBEsol relaxations of the phases in our DFT code (95 atoms): 197 s on 8 vCPUs (AMD EPYC 9755).", "PBEsol single points in our DFT code, with a search for lower electronic states (95 atoms): 318 s on 8 vCPUs (AMD EPYC 9755).", "the phases, bands and saddle relaxed again in LDA, in our DFT code, with steps from PET-MAD (95 atoms): 5,026 s on 8 vCPUs (AMD EPYC 9755).", "tighter LDA relaxations of the phases in our DFT code (95 atoms): 203 s on 8 vCPUs (AMD EPYC 9755).", "LDA single points in our DFT code, with a search for lower electronic states (95 atoms): 204 s on 8 vCPUs (AMD EPYC 9755).", "HSE06 single points in our DFT code, with a search for lower electronic states, 2 runs (95 atoms): 70 to 86 s each on one H100.", "r²SCAN+rVV10 single points in our DFT code, with a search for lower electronic states and Berry phases (95 atoms): 4,510 s on 8 vCPUs (AMD EPYC 9755).", "r²SCAN single points in our DFT code, with a search for lower electronic states and Berry phases (95 atoms): 4,400 s on 8 vCPUs (AMD EPYC 9755).", "PBEsol single points in our DFT code, with a search for lower electronic states and Berry phases (95 atoms): 1,203 s on 8 vCPUs (AMD EPYC 9755).", "LDA single points in our DFT code, with a search for lower electronic states and Berry phases (95 atoms): 1,319 s on 8 vCPUs (AMD EPYC 9755)."]}